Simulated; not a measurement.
{"formula": "CaMgAg2Al2", "space_group": "P-3m1", "property": "electric field gradients and quadrupole couplings", "method": {"name": "r²SCAN", "program": "dft", "known_error": "In our tests on 74 crystals, 83 quadrupole couplings of various elements lay typically 10% from the measured ones, and within 25% four times in five, though small ones can be far off."}, "notes": ["The gradients are for atoms at rest. Vzz is the tensor's principal value of largest size. A coupling is the size of eQVzz/h, for the isotope's tabulated quadrupole moment Q (Stone, IAEA, INDC(NDS)-0833, 2021)."], "caution": "Some of these results are doubtful; see the notes after them.", "structure": {"cell": {"a": 4.508, "c": 7.138}, "sites": [["Ca", "1a", 0, 0, 0], ["Mg", "1b", 0, 0, 0.5], ["Ag", "2d", "1/3", "2/3", 0.3054], ["Al", "2d", "1/3", "2/3", 0.7033]], "relaxed_in": "r²SCAN", "starting_structure": "a calculated one from the Alexandria database"}, "values": {"sites": {"Ca": {"Vzz_1e21_V_per_m2": -1.16, "asymmetry": 0.0, "isotope": "43Ca", "quadrupole_coupling_size_MHz": 1.15, "highest_NQR_line_MHz": 0.245}, "Mg": {"Vzz_1e21_V_per_m2": 0.47, "asymmetry": 0.0, "isotope": "25Mg", "quadrupole_coupling_size_MHz": 2.26, "highest_NQR_line_MHz": 0.677}, "Ag": {"Vzz_1e21_V_per_m2": 4.96, "asymmetry": 0.0}, "Al": {"Vzz_1e21_V_per_m2": 2.3, "asymmetry": 0.0, "Vzz_axis": "along c (towards a neighbouring Ag)", "isotope": "27Al", "quadrupole_coupling_size_MHz": 8.15, "highest_NQR_line_MHz": 2.45}}}, "ground_state": {"method": "r²SCAN", "program": "dft", "energy_above_hull_meV_per_atom": 69, "magnetic_order": "none"}, "notes_on_the_results": {"notes": ["By Löwdin's projections, Al's p orbital along the axis of Vzz holds 0.88 electrons, and the two across it 1.01 each on average. These counts move charge from anions to cations, so they compare only between sites with like neighbours, and to about 0.03 electron. In our tests an imbalance of under 0.2 electron followed the gradient poorly.", "At Ca, Mg and Ag, a coarser mesh of k-points may change the gradient by up to a quarter, or by 0.04 × 10²¹ V/m² where it is small."]}, "run_times": {"this_property": ["r²SCAN single point with electric field gradients (6 atoms, 3,600 k-points): 11 s on 16 vCPUs (AMD EPYC).", "r²SCAN single point with electric field gradients (6 atoms, 1,728 k-points): 17 s on 4 vCPUs (AMD EPYC).", "r²SCAN single point (6 atoms, 847 k-points): 14 s on 4 vCPUs (AMD EPYC).", "Together these used 5.0 vCPU-minutes."]}}